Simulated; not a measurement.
{"formula": "Ca8Sb5P", "space_group": "I-4", "property": "band gap", "method": {"name": "HSE06, without phonons or spin–orbit coupling", "program": "dft", "known_error": "In our tests HSE06 closed several narrow gaps, of up to 0.3 eV, and an optical one of 0.75 eV. A zero can also be false where the real crystal has a lower symmetry."}, "values": {"band_gap_eV": 0.0, "band_gap_with_spin_orbit_eV": null}, "structure": {"cell": {"a": 9.272, "c": 9.381}, "sites": [["Ca", "8g", 0.0699, 0.1931, 0.3012], ["Ca", "8g", 0.0741, 0.3292, 0.9579], ["Sb", "2a", 0, 0, 0], ["Sb", "8g", 0.122, 0.2516, 0.6296], ["P", "2c", 0, 0.5, 0.25]], "relaxed_in": "r²SCAN+rVV10", "starting_structure": "a calculated one from the Alexandria database"}, "ground_state": {"method": "r²SCAN+rVV10", "program": "dft", "energy_above_hull_meV_per_atom": 47, "band_gap_eV": 0.0, "band_gap_with_spin_orbit_eV": 0.0, "magnetic_order": "none"}, "notes_on_the_results": {"notes": ["HSE06 with spin–orbit coupling wasn't run, since so plain a metal would have no gap with it either.", "The remaining notes are on the crystal's structure and ground state.", "The ground state's Fermi level lies about 0.7 eV below a gap of about 1.4 eV, with 2 holes between them for every 14 atoms."]}, "run_times": {"this_property": ["HSE06 single point with band energies (14 atoms, 32 k-points, bands at 2 k-points): 40 s on 16 vCPUs (AMD EPYC)."]}}